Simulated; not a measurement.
{"formula": "HfO2", "space_group": "Pbca", "property": "point defect", "of": {"defect": "C on O's site", "site": ["O", "8c", 0.1275, 0.7102, 0.3742]}, "method": {"name": "HSE06 supercell at one k-point, with the atoms relaxed from where r²SCAN left them after a search in PBEsol, and corrected for its size, with r²SCAN's changes of energy in a larger supercell of 192 atoms", "program": "VASP 6.6.1, with our DFT code for the band gap and the permittivities, and pydefect 0.10.1 for the correction", "known_error": "Only two deep acceptors' levels were checked, which were 0.06 and 0.13 eV deeper than measured; those tests had no larger supercell and no relaxation in the hybrid."}, "notes": ["The remaining notes are on the crystal's structure and ground state.", "The measured crystal that matches it was made under high pressure, and may be only metastable at normal pressure.", "A real form can lie above another if it is made at high pressure or temperature. DFT can also misrank two forms, as r²SCAN puts rutile above anatase, and hcp Co above bcc.", "The gap in r²SCAN is typically 20 to 30% too narrow, by our tests."], "caution": "Some of these results are doubtful; see the notes after them.", "values": {"host_band_gap_eV": 5.97, "stable_charges": null, "transition_levels": [{"charges": "+4/+3", "above_valence_band_eV": 2.33, "below_conduction_band_eV": 3.64}, {"charges": "+3/+2", "above_valence_band_eV": 2.94, "below_conduction_band_eV": 3.03}, {"charges": "+2/+1", "above_valence_band_eV": 3.04, "below_conduction_band_eV": 2.93}, {"charges": "+1/-1", "above_valence_band_eV": null, "below_conduction_band_eV": null}, {"charges": "-1/-2", "above_valence_band_eV": 3.75, "below_conduction_band_eV": 2.22}]}, "structure": {"cell": {"a": 5.063, "b": 10.012, "c": 5.23}, "sites": [["Hf", "8c", 0.2453, 0.1155, 0.0351], ["O", "8c", 0.0023, 0.0229, 0.7385], ["O", "8c", 0.1275, 0.7102, 0.3742]], "relaxed_in": "r²SCAN", "starting_structure": "a measured one from the Crystallography Open Database"}, "ground_state": {"method": "r²SCAN", "program": "our DFT code", "energy_above_hull_meV_per_atom": 15, "magnetic_order": "none"}, "notes_on_the_results": {"notes": ["Charges from +4 to −2 were calculated, in a supercell of 96 atoms whose images lie 10.5 Å apart. There, at one mean-value k-point, away from Γ, VASP relaxed 100 defect structures with PBEsol, and then, with r²SCAN, the best at each charge that the defect held. A relaxation stops, often at its first step in the second functional, once it is predicted to gain under 4 meV more in the first or 8 meV in the second, and that gain is counted. One that runs out of steps may have up to 50 meV left. The size correction (after Kumagai and Oba) uses a static permittivity of 19 to 23 by axis. Each of two sites of O had its own search through the charges. The numbers here are for the site O2, on which the defect costs least in r²SCAN, to within 0.05 eV, at a charge of +1.", "VASP then relaxed the perfect cell and eight of the defect's structures in HSE06, on the same lattice. The perfect cell's atoms moved by up to 0.01 Å, which gained 0.01 eV, and the defect's structures were given the same moves beforehand. The valence-band top is the perfect cell's highest level, moved by r²SCAN's step from its k-point to the true top, and the gap of 6.0 eV is HSE06's by our DFT code. These values leave out spin–orbit coupling, which hardly changes the ground state's gap.", "The study in r²SCAN has these doubts. The closed shell at a charge of 0 came out unstable beside a stable open one, from whose structure it wasn't started. So a lower form or spin of it may have been missed, and its energy and levels aren't settled. That charge may be the lowest in mid-gap, so the energy there isn't settled. The hybrid started only from its structures, so a level beside a charge of 0 isn't settled here either.", "With r²SCAN, VASP also relaxed the states that are stable or nearly so in a larger supercell, of 192 atoms whose images lie 14.2 Å apart, and corrected them likewise. That changed their energies by +0.17 eV at +4, +0.06 eV at +3, −0.01 eV at +2, +0.01 eV at +1, +0.05 eV at 0, −0.01 eV at −1 and −0.04 eV at −2. HSE06 wasn't run in that cell, and its energies at those charges are given the same changes. A still larger cell might move a level by up to as much again, either way.", "As the Fermi level rises through the gap, the defect's charge seems to go from +4 to +3, then +2, then +1, then −1, then −2. (+4/+3) lies 2.33 eV above the valence-band top and 3.64 eV below the conduction-band bottom. (+3/+2) lies 2.94 eV above the valence-band top and 3.03 eV below the conduction-band bottom. (+2/+1) lies 3.04 eV above the valence-band top and 2.93 eV below the conduction-band bottom. (+1/−1) isn't settled, and came out 3.13 eV above the valence-band top and 2.84 eV below the conduction-band bottom. It takes more than one electron at once (negative U), and there the charge 0 lies 0.19 eV higher. (−1/−2) lies 3.75 eV above the valence-band top and 2.22 eV below the conduction-band bottom.", "Counting from the valence-band top, the study from r²SCAN's energies, in the same gap, has (+4/+3) at 2.24 eV; (+3/+1) at 2.81 eV; (+1/−1) at 2.97 eV; (−1/−2) at 3.77 eV. Not all of that study's levels are settled.", "At a charge of −2, it has 3 Hf at 2.03 to 2.09 Å, where O had 3 Hf at 2.04 to 2.16 Å. At a charge of −1, with one unpaired electron and 59% of the atoms' spin on one C, it has 3 Hf at 2.10 to 2.20 Å, where O had 3 Hf at 2.04 to 2.16 Å. At a charge of +1, with one unpaired electron and 49% of the atoms' spin on one C, it has 1 O at 1.44 Å and 2 Hf at 2.16 to 2.22 Å, where O had 3 Hf at 2.04 to 2.16 Å (of which 1 Hf is now 2.45 Å away), and lies 0.5 Å off the site, and one O atom has moved 0.8 Å towards the defect's site. At a charge of +2, it has 2 O at 1.46 to 1.50 Å and 1 Hf at 2.23 Å, where O had 3 Hf at 2.04 to 2.16 Å (of which 2 Hf are now 2.35 to 3.82 Å away), and lies 1.6 Å off the site. At a charge of +3, with one unpaired electron and 44% of the atoms' spin on one C, it has 2 O at 1.39 Å and 2 Hf at 2.21 to 2.28 Å, where O had 3 Hf at 2.04 to 2.16 Å (of which 1 Hf is now 3.84 Å away), and lies 1.5 Å off the site.", "At a charge of 0 it can rearrange, but the best such structure that was found misses being stable by 0.19 eV where it comes nearest: it has 1 O at 1.55 Å and 3 Hf at 2.19 to 2.28 Å, where O had 3 Hf at 2.04 to 2.16 Å, and lies 0.6 Å off the site, and one O atom has moved 0.9 Å towards the defect's site.", "The defect's own relaxation in HSE06 gained 0.03 eV at +4, 0.01 eV at +3, 0.01 eV at +2, 0.01 eV at +1, 0.01 eV at 0, 0.00 eV at −1 and 0.00 eV at −2.", "The following capture's numbers are only for information, and aren't settled, since one of its two states isn't counted as stable. At a charge of 0 the defect can capture an electron from the conduction-band bottom, which frees 3.03 eV. The atoms then move, by 6.4 amu^½ Å in mass-weighted distance, and give 3.17 eV to phonons, which is more than that, so it gives off no light. Of that relaxation, 0.25 eV is the correction for the cell's size, mostly for the ions' polarisation beyond it. The motion and its forces are only those within the cell. By the forces that set off that motion, the phonons' mean energy is 13 meV, and so the Huang–Rhys factor is 243. The two states' parabolas cross 0.00 eV up, which is the classical barrier to capture without light. Any error in HSE06's gap passes into these energies. This capture is at the level (0/−1), 2.94 eV above the valence-band top and 3.03 eV below the conduction-band bottom. That isn't among the levels above, since the state at a charge of 0 misses being stable by 0.19 eV where it comes nearest. In that state, it has 1 O at 1.55 Å and 3 Hf at 2.19 to 2.28 Å, where O had 3 Hf at 2.04 to 2.16 Å, and lies 0.6 Å off the site, and one O atom has moved 0.9 Å towards the defect's site.", "The levels on the other site are only for information, and are from r²SCAN's energies in the first supercell, counted from HSE06's valence-band top. On O1 it costs 0.02 eV more in mid-gap, and has (+4/+3) at 2.63 eV; (+3/−1) at 2.96 eV; (−1/−2) at 3.27 eV.", "No charge more positive than +4 was calculated, though it may reach one, so a level may be missing. Only the nearest neighbours are listed, so longer bonds may be left out. An element's sites are numbered in the order in which the structure lists them.", "The charge +2 is stable by only 0.05 eV, which is within this method's error, so it may not be stable at all. HSE06 often makes so wide a gap too narrow, by a few tenths of an eV or, in the widest, by over 2 eV, so levels may lie further from one edge or both than is given, and one just inside the true gap may be missed.", "The remaining notes are on the crystal's structure and ground state.", "The crystal lies 15 meV per atom above another structure of this formula, a measured one (COD 1528988) in space group P2_1/c."]}, "run_times": {"this_property": ["Our DFT code, r²SCAN single point (24 atoms, 48 k-points): 27 s on 4 vCPUs (AMD EPYC 7R43).", "Our DFT code, HSE06 single point with band energies (24 atoms, 18 k-points, bands at 8 k-points): 4.3 min on 16 vCPUs (Intel Xeon).", "Our DFT code, r²SCAN single point with band energies (24 atoms, 64 k-points, bands at 4 k-points): 20 s on 4 vCPUs (AMD EPYC).", "Our DFT code, r²SCAN DFPT Γ-point phonons, permittivity and Born charges with their ground state (24 atoms, 48 k-points, further k-points of its own for the field's response): 2.5 min on 4 vCPUs (AMD EPYC 9R05).", "pydefect, finite-size charge corrections, 114 runs: 2 to 5 s each on 4 vCPUs, summing to 5.2 min.", "Its runs, timed or not, include those on the perfect crystal, and the semilocal search for the defect's structures."]}}